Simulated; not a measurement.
{"formula": "PbInVCl6", "space_group": "P312", "property": "electric field gradients and quadrupole couplings", "method": {"name": "r²SCAN+U+rVV10 (U = 1 eV on V)", "program": "dft", "known_error": "In our tests on 74 crystals, none a known magnet or with a U, 83 quadrupole couplings lay typically 10% from the measured ones, but small ones can be far off, and in four salts with nearly degenerate d orbitals Fe's Mössbauer splittings were mostly 1.6 to 3 times too large."}, "notes": ["The gradients are for atoms at rest. Vzz is the tensor's principal value of largest size. A coupling is the size of eQVzz/h, for the isotope's tabulated quadrupole moment Q (Stone, IAEA, INDC(NDS)-0833, 2021).", "Spin–orbit coupling is left out, which can move the gradients at and beside Pb and In. In our tests it moved some heavy elements' by next to nothing, and Bi's in Bi₂Se₃ by over half.", "We haven't compared a gradient at Pb with measurement, so the known error doesn't cover it.", "The gradients are those of the magnetic state, whose order, uneven filling of the orbitals or slight distortion can give a site a gradient or an asymmetry that the structure's symmetry forbids. Where it makes a site's atoms differ, the largest is given. An NQR line leaves out the hyperfine field of that order, which would split it.", "The remaining notes are on the crystal's structure and ground state.", "In our tests on five chlorides and bromides, the gap in r²SCAN with a U was up to 1.5 eV too narrow.", "r²SCAN+U+rVV10 can choose the wrong magnetic order, or give one to a crystal that really has none."], "caution": "Some of these results are doubtful; see the notes after them.", "values": {"sites": {"Pb": {"Vzz_1e21_V_per_m2": 10.2, "asymmetry": 0.0}, "In": {"Vzz_1e21_V_per_m2": -0.43, "asymmetry": 0.0, "isotope": "115In", "quadrupole_coupling_size_MHz": 7.99, "highest_NQR_line_MHz": 1.33}, "V": {"Vzz_1e21_V_per_m2": 7.26, "asymmetry": 0.0, "isotope": "51V", "quadrupole_coupling_size_MHz": 9.12, "highest_NQR_line_MHz": 1.96}, "Cl": {"Vzz_1e21_V_per_m2": -8.06, "asymmetry": 0.87, "Vzz_axis": "at 88° to its shortest bond (to V)", "isotope": "35Cl", "quadrupole_coupling_size_MHz": 15.9, "highest_NQR_line_MHz": 8.9}}}, "structure": {"cell": {"a": 6.981, "c": 6.308}, "sites": [["Pb", "1a", 0, 0, 0], ["In", "1d", "1/3", "2/3", 0.5], ["V", "1e", "2/3", "1/3", 0], ["Cl", "6l", 0.3839, 0.0572, 0.7774]], "relaxed_in": "r²SCAN+U+rVV10 (U = 1 eV on V)", "starting_structure": "a calculated one from the Alexandria database"}, "ground_state": {"method": "r²SCAN+U+rVV10", "program": "dft", "energy_above_hull_meV_per_atom": 138, "magnetic_order": "ferromagnetic", "kind_of_order_is_decided_in_this_method": false}, "notes_on_the_results": {"notes": ["By Löwdin's projections, Cl's p orbital along the axis of Vzz holds 1.92 electrons, and the two across it 1.77 each on average. These counts move charge from anions to cations, so they compare only between sites with like neighbours, and to about 0.03 electron. In our tests an imbalance of under 0.2 electron followed the gradient poorly.", "Where the asymmetry is near 1, Vzz's sign and axis say little.", "The remaining notes are on the crystal's structure and ground state.", "The magnetic order is undecided, since the lowest states are too close to rank with confidence.", "The gap depends on the order: in r²SCAN+U+rVV10 and on the same k-points, another state, with opposed spins and no net moment, has a gap that is 0.19 eV wider.", "The electrons with a U may settle in several states, and this is the lowest that a search found in this cell."]}, "run_times": {"this_property": ["r²SCAN+U+rVV10 single point with electric field gradients (9 atoms, 150 k-points, spin-polarised): 67 s on 4 vCPUs (Intel Xeon).", "r²SCAN+U+rVV10 single point (9 atoms, 150 k-points, spin-polarised): 57 s on 4 vCPUs (Intel Xeon).", "Together these used 8.3 vCPU-minutes."]}}